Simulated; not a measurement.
{"formula": "Cs2Rb3Br5", "space_group": "C2/m", "property": "point defect", "of": {"defect": "Sr on Rb's site", "site": ["Rb", "2a", 0, 0, 0]}, "method": {"name": "HSE06 supercell at one k-point, with the atoms held where r²SCAN+rVV10 left them after a search in PBEsol, and corrected for its size", "program": "VASP 6.6.1, with our DFT code for the band gap and the permittivities, and pydefect 0.10.1 for the correction"}, "notes": ["Charges from +1 to −1 were calculated, in a supercell of 50 atoms whose images lie 12.7 Å apart. There, at one mean-value k-point, away from Γ, VASP relaxed eleven defect structures with PBEsol, and then, with r²SCAN+rVV10, the best at each charge that the defect held. A relaxation stops, often at its first step in the second functional, once it is predicted to gain under 4 meV more in the first or 8 meV in the second, and that gain is counted. One that runs out of steps may have up to 50 meV left. The size correction (after Kumagai and Oba) uses a static permittivity of 4.7 to 5.9 by axis. Of two sites it is on the one that is lowest at a charge of +1, by 0.16 eV in PBEsol. Its other charges were started only there, and on another site its levels may differ.", "Only the nearest neighbours are listed, so longer bonds may be left out.", "The remaining notes are on the crystal's structure and ground state.", "The gap of a halide in r²SCAN+rVV10 is typically 25 to 35% too narrow, by our tests."], "caution": "Some of these results are doubtful; see the notes after them.", "values": {"host_band_gap_eV": 5.2, "stable_charges": [1, 0], "transition_levels": [{"charges": "+1/0", "above_valence_band_eV": 4.99, "below_conduction_band_eV": 0.21, "kind": "shallow donor"}]}, "structure": {"cell": {"a": 17.857, "b": 4.737, "c": 12.73, "beta": 126.7}, "sites": [["Cs", "4i", 0.17, 0, 0.7689], ["Rb", "2a", 0, 0, 0], ["Rb", "4i", 0.3864, 0, 0.6265], ["Br", "2d", 0, 0.5, 0.5], ["Br", "4i", 0.2076, 0, 0.3034], ["Br", "4i", 0.4027, 0, 0.0834]], "relaxed_in": "r²SCAN+rVV10", "starting_structure": "a calculated one from the Alexandria database"}, "ground_state": {"method": "r²SCAN+rVV10", "program": "our DFT code", "energy_above_hull_meV_per_atom": 54, "magnetic_order": "none"}, "notes_on_the_results": {"notes": ["VASP then ran HSE06 on two of the defect's structures and on the perfect cell, with the atoms held. Those are the states that were stable in r²SCAN or might become so, and the hybrid hasn't tested any other charge. The valence-band top is the perfect cell's highest level, moved by r²SCAN's step from its k-point to the true top, and the gap of 5.2 eV is HSE06's by our DFT code.", "As the Fermi level rises through the gap, the defect's charge goes from +1 to 0. (+1/0) is shallow: no deeper state of its electron was found, and a hydrogen-like model with a calculated band mass of 0.41 free-electron masses binds it by roughly 0.21 eV. No negative state was found to be stable in the gap.", "Counting from the valence-band top, the study from r²SCAN+rVV10's energies, in the same gap, has (+1/0) shallow, about 0.21 eV from the conduction-band bottom by a hydrogen-like model.", "At a charge of +1, it has 6 Br at 3.10 to 3.13 Å, where Rb had 6 Br at 3.40 to 3.46 Å.", "In HSE06 some of the charge is in a band at a charge of 0, so that state is left out.", "At a charge of −1 the extra electrons spread widely from each of the search's usual starting structures that settled in PBEsol, whose conduction band lies too low. So four distorted starting structures were relaxed again at a k-point where that band lies 0.56 eV higher. None gave a settled structure with those electrons localised in the gap. A DX centre isn't ruled out.", "These further numbers aren't settled. A state at a charge of 0 isn't counted, since some of the charge is in a band. If it is counted, then by HSE06's own states, at +1 and 0, (+1/0) lies 0.05 eV below the conduction-band bottom. The energy of so spread an electron depends on the cell. At its one k-point, the perfect crystal's lowest empty level lies 0.32 eV above the conduction-band bottom, and the electron gains up to 0.06 eV by exchange with itself.", "A shallow level's depth isn't the hybrid's own, since the model takes its mass and permittivity from the study in r²SCAN. HSE06 often makes so wide a gap too narrow, by a few tenths of an eV or, in the widest, by over 2 eV, so levels may lie further from one edge or both than is given, and one just inside the true gap may be missed."], "on_the_method": {"known_error": "Twenty donors' levels were 0.13 eV from measured ones on average, but the eight deeper than 0.1 eV were 0.3 off and the worst 1.2."}}, "run_times": {"this_property": ["Our DFT code, r²SCAN single point, 2 runs (10 atoms): 9 s (24 k-points) and 19 s (108 k-points) on 4 vCPUs (Intel Xeon).", "Our DFT code, r²SCAN single point with band energies (10 atoms, 24 k-points, bands at 74 k-points): 11 s on 16 vCPUs (Intel Xeon).", "Our DFT code, r²SCAN single point with band energies, 2 runs (10 atoms): 12 s (24 k-points, bands at 5 k-points) and 12 s (54 k-points, bands at 4 k-points) on 4 vCPUs (Intel Xeon).", "Our DFT code, HSE06 single point (10 atoms, 24 k-points): 62 s on 16 vCPUs (Intel Xeon).", "Our DFT code, r²SCAN DFPT Γ-point phonons, permittivity and Born charges with their ground state (10 atoms, 24 k-points, further k-points of its own for the field's response): 27 s on 16 vCPUs (Intel Xeon).", "pydefect, finite-size charge corrections, 11 runs: 1 to 3 s each on 4 vCPUs (AMD EPYC), summing to 23 s.", "Its runs, timed or not, include those on the perfect crystal, and the semilocal search for the defect's structures."]}}